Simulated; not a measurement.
{"formula": "GdFe2Si2", "space_group": "I4/mmm", "property": "magnetic ground state among collinear orders", "method": {"name": "r²SCAN", "program": "dft", "known_error": "On metals of V to Ni other than oxides and halides in our tests, it told rightly whether a magnet has a net moment or is an antiferromagnet in 82 of 96, made strong magnets' net moments 14% too large on average, and gave moments to 13 of 22 that have no magnetic order. Its competing phases and elements may have used one too. Put on one zero, their energies agreed within 0.13 meV per atom in nine of ten, but about one magnetic run in fifty ended in another state."}, "notes": ["The moments are spins alone, and a site's is that within a sphere whose radius is about 0.4 of its atom's shortest bond.", "The polarisation is averaged over about 0.1 eV.", "Moments that are too large can reverse the polarisation's sign, as they do in iron.", "In our tests r²SCAN made most magnetic metals' net moments too large, a few by over half. A weak moment can be several times too large, and even a large one may not be real."], "caution": "Some of these results are doubtful; see the notes after them.", "structure": {"cell": {"a": 3.88, "c": 10.48}, "sites": [["Gd", "2a", 0, 0, 0], ["Fe", "4d", 0, 0.5, 0.25], ["Si", "4e", 0, 0, 0.3842]], "relaxed_in": "r²SCAN", "starting_structure": "a calculated one from the Materials Project"}, "values": {"magnetic_order": "ferromagnetic", "kind_of_order_is_decided_in_this_method": true, "net_moment_μB_per_formula_unit": 12.09, "magnetisation_T": 1.79, "site_moments_μB": {"Gd": 7.08, "Fe": 2.56, "Si": -0.09}, "spin_polarisation_at_fermi_level_percent": 22, "list_of_orders": [{"order": "parallel spins", "energy_meV_per_magnetic_atom": 0}, {"order": "Fe opposed to Gd (spins opposed in none of the Fe–Fe pairs at 2.74 Å, none at 5.24 Å and all of the Fe–Gd pairs at 3.26 Å)", "energy_meV_per_magnetic_atom": 12.1}, {"order": "spins opposed in none of the Fe–Fe pairs at 2.74 Å, all at 5.24 Å and half of the Fe–Gd pairs at 3.26 Å", "energy_meV_per_magnetic_atom": 30}, {"order": "spins opposed in all of the Fe–Fe pairs at 2.74 Å, none at 5.24 Å and half of the Fe–Gd pairs at 3.26 Å", "energy_meV_per_magnetic_atom": 122}]}, "measured": ["The measured magnetic order of its Gd atoms is antiferromagnetic, by Mössbauer spectroscopy and magnetisation, at low temperature (quoted by Babizhetskyy and Kotur, Proceedings of the Shevchenko Scientific Society. Chemical Sciences, 2021).", "A real order can be non-collinear, or repeat over a longer distance than any of the few arrangements that are calculated."], "ground_state": {"method": "r²SCAN", "program": "dft", "energy_above_hull_meV_per_atom": 0}, "notes_on_the_results": {"notes": ["By their coarse meshes of k-points, the list's energies can be several meV off.", "This is the lowest state found from nine collinear starts. The list's distances and energies, per Gd or Fe atom, are from rougher runs with fewer k-points, on the structure relaxed from parallel spins. With the two compared states relaxed and with the full k-points, the best other state lies 10.5 meV per Gd or Fe atom higher. The list leaves out further states, from +89 up."]}}